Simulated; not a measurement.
{"formula": "GdY3Ni4", "space_group": "Pm", "property": "Bader charges", "method": {"name": "r²SCAN, with Bader's analysis of the density", "program": "our DFT code", "known_error": "In our tests on over 100 crystals, our DFT code's and VASP's mean charges of an element differed by 0.01 e in the median, and by about 0.3 e at most, in perchlorates, where our DFT code's match a calculation with all the electrons."}, "notes": ["Sites are numbered by element in the order of the structure's list, and are given only where an element's atoms differ by 0.05 e or more.", "A Bader charge is not an oxidation state: in a salt it's usually smaller, and in an alloy it also counts how the atoms share the space.", "Our own script averages the atoms' charges, and gives any maximum of the density on a bond between two like atoms of a non-metal or metalloid to those atoms.", "Electrons between the atoms, as in an electride, count as an atom's unless the density has a maximum there.", "The remaining notes are on the crystal's structure and ground state.", "r²SCAN can choose the wrong magnetic order in a metal."], "caution": "The crystal's structure or ground state is in some doubt; see the notes after the results.", "structure": {"cell": {"a": 5.481, "b": 4.101, "c": 7.167, "beta": 90.11}, "sites": [["Gd", "1a", 0, 0, 0], ["Y", "1a", 0.2362, 0, 0.4994], ["Y", "1b", 0.5, 0.5, 0.8594], ["Y", "1b", 0.7355, 0.5, 0.3611], ["Ni", "1a", 0.4868, 0, 0.1445], ["Ni", "1a", 0.7487, 0, 0.6442], ["Ni", "1b", 0.2498, 0.5, 0.2154], ["Ni", "1b", 0.9869, 0.5, 0.7146]], "relaxed_in": "r²SCAN", "starting_structure": "a calculated one from the Open Quantum Materials Database"}, "values": {"mean_charges_e": {"Gd": 1.26, "Y": 1.49, "Ni": -1.44}, "charges_of_unlike_sites_e": {"Ni1": -1.42, "Ni2": -1.48, "Ni3": -1.42, "Ni4": -1.42}, "mean_basin_volumes_Å3": {"Gd": 19.5, "Y": 16.9, "Ni": 22.7}}, "ground_state": {"method": "r²SCAN", "program": "our DFT code", "energy_above_hull_meV_per_atom": 3, "magnetic_order": "ferromagnetic", "kind_of_order_is_decided_in_this_method": false}, "notes_on_the_results": {"notes": ["The remaining notes are on the crystal's structure and ground state.", "The magnetic order is undecided, since the lowest states are too close to rank with confidence."]}, "run_times": {"this_property": ["Our DFT code, r²SCAN single point with Bader charges (8 atoms, 560 k-points, spin-polarised): 2.1 min on 16 vCPUs (Intel Xeon)."]}}